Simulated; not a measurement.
{"property": "adsorption energy", "adsorbate": "ZrCl4", "adsorbate_name": "zirconium tetrachloride", "adsorbate_formula": "Cl4Zr", "surface": "bare Cu(110)", "series": ["Adsorption of the compounds MCl4 on bare Cu(110), changing the central atom M", "Adsorption of ZrCl4 on bare Cu, changing the face"], "definition": "The energy of the slab with one adsorbate, less those of the relaxed clean slab and the free adsorbate, so that a negative one means binding. It has no zero-point, thermal or spin–orbit term.", "method": "Plane-wave PAW DFT, with a dipole correction and Gaussian smearing of 0.2 eV, extrapolated to none. r²SCAN+rVV10 relaxed the slabs at a cutoff of 570 eV with a shifted 2×2 mesh, and their energies are single points with a shifted 4×4 mesh. rev-vdW-DF2 and vdW-DF2 each relaxed the lowest structure and its references again, with no search of its own (so a looser form may be lower in it) and with the slab scaled to its own lattice, at 510 eV (570 for vdW-DF2). The free adsorbate is in a box, at Γ with 0.01 eV of smearing. The DFT code's cutoffs are the middle of a smooth edge, and its single points have its search for lower electronic states. The slab's runs have no spin.", "slab": "The slab was cut from the bulk crystal, with 6 atomic layers. The lowest 2 are held at the bulk's places. Its cell has 72 Cu, and one adsorbate on one side, which is 0.93 per nm².", "search": "The learned potential PET-MAD with D3 and another learned potential proposed poses from 208 starts and 48 further moves. DFT took a few steps in 10 trials, and went on to relax 3. The search was for the whole molecule, and didn't look for its reactions, whose products may lie much lower. Starts were put in contact, so a barrier may lie between the gas and a structure here.", "known_errors": "Against 16 measured energies of NH₃ and small organic molecules on Cu, Ag, Au and Pt, r²SCAN+rVV10 failed our check. It missed them by 0.22 eV on average (31% of their mean), always binding too strongly, and changes between like cases by 0.22 eV (42%). The other methods' errors in the energies were 11% in rev-vdW-DF2, 34% in vdW-DF2 and 55% in RPBE (4 cases). None of those adsorbates had Cl or Zr. Against the RPA on its own structures, on Cu, Ru, Mo and TiN, r²SCAN+rVV10 bound molecules more strongly by 0.42 eV on average (44%, in 38 cases), and atoms and radicals by 0.45 eV (12%, in 17). rev-vdW-DF2 did so by 21% and 13%. In 70 random cases, two searches that were at least as thorough as this one differed by over 0.05 eV in five (by up to 1.2 eV, or about 50%), and in a sixth only one of them found a minimum with the molecule whole. So a lower structure is missed in a few per cent or more. In 25 cases, 1.3 to 2 times the area moved the energy by 0.02 eV on average (1%), and 0.19 at most. On ten metallic faces two more held layers moved CO's and O's energies by 0.06 eV on average (2%), and by 0.13 at most.", "adsorption_energy_eV": {"r²SCAN+rVV10": -2.77, "rev-vdW-DF2": -2.08, "vdW-DF2": -0.87}, "agreement": "The 3 functionals agree on the sign. They span 1.90 eV, or 69% of r²SCAN+rVV10's value.", "log10_of_the_desorption_rate_per_s": {"about": "Only an estimate, which takes the binding energy for the barrier. Its prefactor of 1e16 per second is assumed, and could be off by two or three powers of ten. Each 0.1 eV of error in the energy is about another, and r²SCAN+rVV10 mostly binds too strongly, so the true rate is probably higher, and may lie outside the range. A reaction may come first.", "150 °C": {"r²SCAN+rVV10": -17, "range_over_the_functionals": [-17, 6]}, "300 °C": {"r²SCAN+rVV10": -8, "range_over_the_functionals": [-8, 8]}}, "in_r²SCAN+rVV10": {"geometry": {"about": "A bond here is a distance within 0.4 Å of the sum of two covalent radii, or 0.3 Å with H.", "binding": "Its Zr is bonded to 5 Cu of the surface; 4 of its Cl are each bonded to 1 Cu of the surface.", "bonds_to_the_surface": {"adsorbate Zr (which had bonds to 4 Cl) to surface Cu": {"ang": [2.76, 2.83, 2.83, 2.84, 2.84], "bond_index_ICOBI": [0.37, 0.22, 0.22, 0.22, 0.22]}, "adsorbate Cl (which had bonds to 1 Zr) to surface Cu": {"ang": [2.31, 2.31, 2.31, 2.31], "bond_index_ICOBI": [0.16, 0.16, 0.16, 0.16]}}, "height_of_its_lowest_Zr_over_the_outermost_Cu_ang": 1.73, "its_most_changed_bonds_free_and_adsorbed_ang": {"Zr–Cl": [[2.323, 2.504], [2.323, 2.503], [2.323, 2.503], [2.324, 2.504]]}, "largest_move_in_the_slab_but_for_H_ang": {"Cu": 0.11}, "shortest_distance_to_its_periodic_images_ang": 6.59}, "parts_of_the_energy_eV": {"straining_the_slab": 0.11, "straining_the_adsorbate": 2.74, "joining_the_two_in_those_shapes": -5.62}, "rVV10's_term_within_the_whole_eV": -0.72, "bader_charges_e": {"net_on_the_adsorbate's_atoms": -0.47, "at_its_closest_bonds_before_and_after": {"adsorbate Zr (which had bonds to 4 Cl)": [2.35, 2.01], "adsorbate Cl (which had bonds to 1 Zr)": [-0.59, -0.62], "surface Cu": [-0.01, -0.14]}}, "dipole_of_the_free_adsorbate_debye": 0.01, "work_function_clean_and_covered_eV": [4.53, 4.72], "d_band_centre_of_the_clean_site_from_the_fermi_level_eV": {"Cu": -2.84}, "vibrations": {"about": "Harmonic and unscaled. The slab is fixed but for atoms bonded to the adsorbate (unless 6.5 or more times as heavy as their partner), so some modes are partly the slab's. The zero-point change is with all of it fixed. The adsorbed list has only modes with over 12% of their kinetic energy on the adsorbate, so it may lack the Cu–Zr stretching against the surface, in which mostly the slab's lighter atom moves. Modes against the surface are rough, and those under 100 cm⁻¹ aren't listed.", "free_per_cm": [425, 423, 422, 373, 105, 104, 104], "adsorbed_per_cm": [305, 303, 291, 265, 217, 213, 210, 203, 192, 167, 158, 157, 157, 144, 134, 131, 122, 114, 110, 101], "change_of_zero_point_energy_on_adsorption_eV": 0.02}, "structure": {"about": "In Å, from the slab's nearest atom, with z along the outward normal.", "cell_ang": [[10.07, 0.0, 0.0], [0.0, 10.681, 0.0], [0.0, 0.0, 27.0]], "adsorbate": ["Zr 1.29 -1.86 1.71", "Cl -0.45 -0.15 2.26", "Cl 3.03 -3.57 2.27", "Cl 3.02 -0.14 2.27", "Cl -0.45 -3.57 2.26"], "nearest_atoms_of_the_slab": ["Cu 0.00 0.00 0.00", "Cu 2.59 -3.72 0.00", "Cu 0.00 -3.72 0.00", "Cu 2.59 0.00 0.00", "Cu 1.29 -1.86 -1.05", "Cu -2.49 -0.06 -0.02", "Cu -2.49 -3.66 -0.02", "Cu 5.08 -3.66 -0.02", "Cu 5.09 -0.06 -0.02", "Cu -1.22 -1.86 -1.17", "Cu 3.81 -1.86 -1.17"]}}, "as_the_other_functionals_relaxed_it": {"rev-vdW-DF2": {"lattice_longer_by_percent": 1.3, "bond_from_its_Zr_to_Cu_ang": 2.78}, "vdW-DF2": {"lattice_longer_by_percent": 5.4, "bond_from_its_Zr_to_Cu_ang": 2.88}}, "orbital_levels_from_the_vacuum_eV": {"about": "An empty level within 1.2 eV of the vacuum is left out.", "r²SCAN+rVV10": {"free_adsorbate": {"highest_filled": -8.67, "lowest_empty": -3.37}}}, "runs_below": "They are those on the slab with its adsorbate, and any that ran out of memory. The references' had like inputs, and are left out with their warnings. The first steps were stopped after six on purpose, which the DFT code can call a failure.", "run_times": ["relaxations with a learned potential, and not DFT (77 atoms): 18 s on one shared H100.", "search for poses with the learned potential PET-MAD-S 1.6.0 and D3 (77 atoms): 901 s on 16 vCPUs (AMD EPYC).", "r²SCAN+rVV10 first steps from several poses in the DFT code, 3 runs (77 atoms): 454 to 1,867 s each on 8 vCPUs (AMD EPYC, Intel Xeon).", "r²SCAN+rVV10 relaxation, 2 runs (77 atoms): 160 to 249 s each on 8 vCPUs (AMD EPYC).", "r²SCAN+rVV10 forces at displaced structures, for vibrations, in the DFT code (77 atoms): 4,389 s on 8 vCPUs (AMD EPYC).", "r²SCAN+rVV10 single point (77 atoms): 784 s on 16 vCPUs (Intel Xeon).", "rev-vdW-DF2 relaxation (77 atoms): 92 s on 8 vCPUs (AMD EPYC).", "rev-vdW-DF2 single point (77 atoms): 87 s on 16 vCPUs (AMD EPYC).", "vdW-DF2 relaxation (77 atoms): 167 s on 8 vCPUs (AMD EPYC).", "vdW-DF2 single point (77 atoms): 131 s on 16 vCPUs (Intel Xeon)."]}